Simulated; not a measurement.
{"series": "The size of Al on a site of Ta in metals", "what_changes": "the host", "about": "These values are gathered from the members' own records, and the series may have further members that aren't given here. A pair of members is compared in the methods that have both. The methods disagree on it if two put it in opposite orders, each by more than any stated margin, and it's otherwise too close to tell if one is within that margin. Signs are counted likewise. A percentage is null where the mean size is within the margin. Agreement between methods doesn't show that they're right.", "quantities": [{"quantity": "the relaxation volume, in Å³", "methods_and_checks": ["Plane-wave PAW DFT, from supercells' stresses, with each method on its own lattice. On about 4×4×4 k-points the main method (PBEsol, or RPBE in Fe, Co and Ni) missed 63 measured volumes of solutes and vacancies in elemental metals by just over 25% of their mean size on average, with every clear sign right, which narrowly fails a mark that was set beforehand. It was worst in iron and for both vacancies that were checked, whose contractions came out about twice the measured ones. No compound was checked. The series' departures from straight lines depend on the k-mesh, and are unsure."], "members": [{"member": "WC-type TaN", "PBEsol": -1.9, "r²SCAN": -1.9, "RPBE": -1.7}, {"member": "rock-salt TaC", "PBEsol": -2.5, "r²SCAN": -2.7, "RPBE": -2.6}], "agreement": {"margin": 0.7, "all methods": {"on_each_member's_sign": {"agree": 2, "disagree": 0}, "on_each_pair's_order": {"agree": 0, "disagree": 0, "too_close_to_tell": 1}}, "r²SCAN against PBEsol": {"on_each_member's_sign": {"agree": 2, "disagree": 0}, "on_each_pair's_order": {"agree": 0, "disagree": 0, "too_close_to_tell": 1}, "mean_difference": -0.1, "mean_absolute_difference_as_percent_of_the_mean_size": 4.5, "mean_absolute_difference_in_changes_between_members_as_percent_of_their_mean_size": null}, "RPBE against PBEsol": {"on_each_member's_sign": {"agree": 2, "disagree": 0}, "on_each_pair's_order": {"agree": 0, "disagree": 0, "too_close_to_tell": 1}, "mean_difference": 0.05, "mean_absolute_difference_as_percent_of_the_mean_size": 6.8, "mean_absolute_difference_in_changes_between_members_as_percent_of_their_mean_size": null}}}]}